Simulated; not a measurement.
{"formula": "Sc4Ir3Ga", "space_group": "P4/mmm", "property": "Bader charges", "method": {"name": "r²SCAN, with Bader's analysis of the density", "program": "our DFT code", "known_error": "In our tests on over 100 crystals, our DFT code's and VASP's mean charges of an element differed by 0.01 e in the median, and by about 0.3 e at most, in perchlorates, where our DFT code's match a calculation with all the electrons."}, "notes": ["Sites are numbered by element in the order of the structure's list, and are given only where an element's atoms differ by 0.05 e or more.", "A Bader charge is not an oxidation state: in a salt it's usually smaller, and in an alloy it also counts how the atoms share the space.", "Our own script averages the atoms' charges, and gives any maximum of the density on a bond between two like atoms of a non-metal or metalloid to those atoms.", "Electrons between the atoms, as in an electride, count as an atom's unless the density has a maximum there.", "The values leave out spin–orbit coupling."], "caution": "The crystal's structure or ground state is in some doubt; see the notes after the results.", "values": {"mean_charges_e": {"Sc": 1.6, "Ir": -1.87, "Ga": -0.8}, "charges_of_unlike_sites_e": {"Ir1": -1.67, "Ir2": -2.05, "Ir3": -1.9}, "mean_basin_volumes_Å3": {"Sc": 9.9, "Ir": 25.6, "Ga": 19.9}}, "structure": {"cell": {"a": 4.602, "c": 6.436}, "sites": [["Sc", "4i", 0, 0.5, 0.2455], ["Ir", "1a", 0, 0, 0], ["Ir", "1b", 0, 0, 0.5], ["Ir", "1c", 0.5, 0.5, 0], ["Ga", "1d", 0.5, 0.5, 0.5]], "relaxed_in": "r²SCAN", "starting_structure": "a calculated one from the Alexandria database"}, "ground_state": {"method": "r²SCAN", "program": "our DFT code", "energy_above_hull_meV_per_atom": 27, "magnetic_order": "ferromagnetic", "kind_of_order_is_decided_in_this_method": false}, "notes_on_the_results": {"notes": ["The remaining notes are on the crystal's structure and ground state.", "The magnetic order is undecided, since the lowest states are too close to rank with confidence. DFT often gives a metal weak moments that the real one lacks, so this one's may not be real."]}, "run_times": {"this_property": ["Our DFT code, r²SCAN single point with Bader charges (8 atoms, 640 k-points, spin-polarised): 65 s on 4 vCPUs (AMD EPYC)."]}}